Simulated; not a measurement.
{"formula": "BiGaO3", "space_group": "R3c", "property": "refractive index and optical absorption", "method": {"name": "r²SCAN with spin–orbit coupling, by independent particles, with the shift that would give HSE06's gap without the coupling, and without excitons, local fields or phonons", "program": "dft", "known_error": "In our tests it missed 15 measured gaps of compounds of Tl, Pb or Bi by 0.4 eV on average, mostly too low, and eight refractive indices were 4% too high."}, "notes": ["Each transition is smeared by 0.1 eV, which limits how well an onset is placed.", "The remaining notes are on the crystal's structure and ground state.", "With spin–orbit coupling a gap in r²SCAN is usually too narrow, so it needn't be nearer the real one than the gap without."], "caution": "The crystal's structure or ground state is in some doubt; see the notes after the results.", "structure": {"cell": {"a": 5.528, "c": 13.744}, "sites": [["Bi", "6a", 0, 0, 0], ["Ga", "6a", 0, 0, 0.2228], ["O", "18b", 0.1174, 0.3508, 0.2878]], "relaxed_in": "r²SCAN", "starting_structure": "a calculated one from the Materials Project"}, "values": {"refractive_index_at_long_wavelengths": 2.35, "electronic_permittivity": 5.5, "refractive_index_at_589_nm": 2.44, "refractive_index_at_589_nm_by_polarisation": {"across c": 2.47, "along c": 2.39}, "birefringence_at_long_wavelengths": 0.063, "birefringence_at_589_nm": 0.082, "abbe_number": 19, "onset_of_direct_absorption_at_1_per_μm_eV": 4.03, "onset_above_band_gap_eV": 0.17, "onset_of_direct_absorption_at_10_per_μm_eV": 4.11, "direct_absorption_at_589_nm_per_μm": 0, "efficiency_of_an_ideal_solar_cell_0.5_μm_thick_by_direct_absorption_percent": 0.0}, "ground_state": {"method": "r²SCAN", "program": "dft", "energy_above_hull_meV_per_atom": 51, "magnetic_order": "none"}, "notes_on_the_results": {"notes": ["Every transition is moved up by 0.67 eV, which without the coupling would make the least direct gap 4.47 eV, as in HSE06. The coupling narrows r²SCAN's least direct gap by 0.43 eV, to 3.37 eV, which the shift makes 4.03 eV. It narrows r²SCAN's band gap by 0.44 eV, and the same change turns the 4.30 eV in HSE06 into 3.87 eV.", "Up to 11 eV, the mean ε₂, smoothed, has peaks of 6.0 at 4.6 eV, 7.0 at 5.8 eV and 7.2 at 7.7 eV.", "Without the coupling, by the same functional and shift, absorption would reach 1 per μm at 4.47 eV, which is 0.17 eV above its band gap of 4.30 eV; the index at 589 nm would be 2.37; the Abbe number would be 23.8; a film's efficiency would be 0.0%.", "The remaining notes are on the crystal's structure and ground state.", "Another structure of this formula, a measured one (COD 4002370) in space group Pcca, lies 35 meV per atom below the crystal.", "Without spin–orbit coupling, a wide gap in r²SCAN of an oxide of Bi is typically within about 10% of the measured edge of absorption."]}, "run_times": {"this_property": ["HSE06 single point with band energies (10 atoms, 50 k-points, bands at 3 k-points): 15 s on 16 vCPUs (AMD EPYC).", "r²SCAN+SOC single point with band energies (10 atoms, 4×4×4 k-mesh, with a search for the band edges over many further k-points): 10 s on 16 vCPUs (AMD EPYC).", "r²SCAN+SOC single point with independent-particle optics (10 atoms, 5×5×5 k-mesh, 25×25×25 k-mesh for the optics, 56 empty bands): 13 min on 32 vCPUs (AMD EPYC).", "r²SCAN single point with independent-particle optics (10 atoms, 5×5×5 k-mesh, 25×25×25 k-mesh for the optics, 28 empty bands): 4.6 min on 16 vCPUs (AMD EPYC).", "r²SCAN single point with independent-particle optics (10 atoms, 5×5×5 k-mesh, 28 empty bands): 4.7 min on 4 vCPUs (AMD EPYC).", "Together these used 8.7 vCPU-hours."]}}